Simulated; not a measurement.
{"property": "binding of a point defect to a dislocation", "host": "SiC", "host_structure": "4H", "dislocation": "basal 90° Shockley partial", "burgers_vector": "1/3⟨1-100⟩, 1.78 Å long", "line": "⟨11-20⟩", "glide_plane": "(0001)", "core": "Si core", "form": "glide set, with the single-period reconstruction, which in r²SCAN lies 0.08 eV/Å above the lowest form found", "defect": "interstitial B", "series": ["Interstitials at the basal 90° Shockley partial (Si core; single period) in 4H-SiC, by defect", "Interstitial B at the dislocations of 4H-SiC, by dislocation"], "definition": "The defect's energy in the perfect crystal less that at its best place found at the core, each over the same cell without it, so that a positive value means attraction. The defect is defined by the atoms added and removed, and may take any shape. The main value has the Fermi level at the middle of each method's own gap, and on each side the charge that HSE06 makes stable there, among those found. The cores' own bands keep their filling.", "cell": "A periodic cell of 896 atoms, 12.3 Å long along the line, has two straight dislocations of opposite sign, joined by a ribbon of single Shockley stacking fault. Each lies 19 Å from the nearest other, and the cell was strained to cancel its mean stress, except along the line. The two cores are chemically unlike. One dislocation takes the defect.", "method": "Plane-wave PAW DFT in our DFT code, at 0 K, with no vibrations or spin–orbit coupling. Every run has a cutoff of 330 eV (the middle of its fade, and below the program's default for many elements) and Gaussian smearing of 0.01 eV. r²SCAN relaxed the structures, at its own lattice. The values in HSE06 and a dielectric-dependent r²SCAN hybrid (15.1% exact exchange, which is 1/ε∞ in r²SCAN) are single points on those. Each supercell's energy follows our DFT code's search for lower electronic states, magnetic ones included. The reference is a perfect supercell of 896 atoms with the same length along the line. Forces are under 0.02 eV/Å, at the k-point (¼, ¼, ¼). Charged cells have Kumagai and Oba's correction, with r²SCAN's static permittivity (a mean of 10.0), and the two cells are aligned by the potential at the atoms farthest from the cores. A charge counts only where our own test finds its carriers bound to the defect, and not spread through the cell or along a core. A carrier that only a hybrid's own relaxation would trap is missed.", "search": "At the core the learned potential PET-MAD made 96 relaxations, from unlike hollows and other places and from random leaps. At each charge of the main search another learned potential relaxed 76 starts. In 256 more in all, the interstitial had changed places with a near atom. DFT relaxed 29 structures: the lowest of those, and at other charges its own lowest and some with a bond opened. The perfect crystal was searched likewise, with 31 in DFT.", "known_errors": "This kind of calculation missed its small check against measurements. In Si, r²SCAN binds neutral O 44% and neutral B 90% more strongly than measured, and neutral Au 53% more weakly, though measurements average over sites. A weaker check of sites, mostly against images of nitride alloys, passed with 9 of 10: in eight cases in GaN, AlN and diamond (four from one experiment) r²SCAN puts the solute on the observed side of the core, as its size alone would, and in GaN it picks the dislocation that gathers more Al, but not the one that gathers more Mg. Binding energies in other hosts, and the charge levels, are unchecked. In 15 repeats, a cell with 1.8 times the atoms changed r²SCAN's binding by 0.025 eV (3%) on average, and by up to 0.08 eV (20%) for a charged dopant in GaAs. In 5, a longer line changed it by 0.016 eV (1%) on average. In 29 random cases, two searches from different seeds, one twice as wide and neither with exchanges of atoms, gave main values within 0.05 eV in 25. For a vacancy and an interstitial in SiC they differed by 0.6 and 0.7 eV (19 and 66%). In 6 cases the energy at some charge differed by over 0.1 eV, so the other charges and the levels are less sure. On 67 bindings in 14 semiconductors, r²SCAN in VASP differed by 0.024 eV (2%) on average, and at most by 0.18 eV (43%), for Cu in InP. That leaves out five in which VASP ended in another spin state, and those in which it gave no value. In 58 tests of r²SCAN, PBEsol and RPBE on small cells, these settings gave forces within 0.5% of those at 600 eV with the default cores.", "charge": {"at_the_core": 1, "in_the_perfect_crystal": 1}, "binding_energy_eV": {"r²SCAN": 3.12, "HSE06": 2.95, "dielectric-dependent r²SCAN hybrid": 3.16}, "by_charge": {"+3": {"r²SCAN at the core": "2 C + 2 Si at 1.64–2.03 Å, 0.0 μB, but not stable while the clean core is neutral, so the core itself may hold these carriers", "r²SCAN in the perfect crystal": "4 C at 1.74–1.75 Å, 0.0 μB"}, "+2": {"r²SCAN in the perfect crystal": "3 C at 1.67 Å, 1.0 μB"}, "+1": {"r²SCAN at the core": "1 C at 1.47 Å, 0.0 μB", "r²SCAN in the perfect crystal": "3 C at 1.74 Å, 0.0 μB", "binding_eV": {"r²SCAN": 3.12, "HSE06": 2.95}}, "0": {"r²SCAN at the core": "1 C at 1.48 Å, 1.0 μB", "r²SCAN in the perfect crystal": "1 C + 1 Si at 1.39–1.87 Å, 1.0 μB", "binding_eV": {"r²SCAN": 4.32}}, "−1": {"r²SCAN at the core": "1 C at 1.49 Å, 0.0 μB", "r²SCAN in the perfect crystal": "1 C + 1 Si at 1.45–1.88 Å, 0.0 μB", "binding_eV": {"r²SCAN": 4.7, "HSE06": 4.69}}, "−2": {"r²SCAN at the core": "leaves electrons in a band", "r²SCAN in the perfect crystal": "not calculated"}, "−3": {"r²SCAN at the core": "leaves electrons in a band", "r²SCAN in the perfect crystal": "leaves electrons in a band"}}, "charge_levels": {"about": "Transitions between the charges that count, in eV above the perfect crystal's valence edge, so with no shallow, hydrogen-like ones. HSE06 has only the charges that r²SCAN makes stable in or near its gap, at the core or in the crystal. The core's are given only within the window in which the clean core stays neutral, as judged by the clean array's bands and by opening a bond to trap two carriers.", "r²SCAN": {"crystal's_gap": 2.61, "in_the_perfect_crystal": {"+3/+2": 0.56, "+2/+1": 1.12, "+1/−1": 2.16}, "window": [0.51, 2.07], "at_the_core": {"+1/0": 1.19, "0/−1": 1.55}, "binding_eV_with_the_Fermi_level_at_the_window's_ends": [2.46, 4.53]}, "HSE06": {"crystal's_gap": 3.14, "in_the_perfect_crystal": {"+3/+2": 1.02, "+2/+1": 1.48, "+1/−1": 2.61}, "window": [0.76, 2.61], "at_the_core": {"+1/0": 1.59, "0/−1": 1.89}, "binding_eV_with_the_Fermi_level_at_the_window's_ends": [1.97, 4.69]}}, "by_place": {"about": "r²SCAN's binding at each unlike place that it relaxed, with the charge +1 there and in the perfect crystal. ", "columns": ["x from the core's middle (Å)", "y", "the clean site's volume (% over the crystal's)", "nearest atoms", "binding (eV)"], "rows": [[-0.8, 0.2, 7.2, "1 C at 1.47 Å", 3.12], [0.5, 0.2, 6.1, "1 C at 1.48 Å", 3.1], [-0.7, 0.2, 6.5, "1 C at 1.47 Å", 3.05]]}, "structures_in_r²SCAN": {"about": "Of the main states. Atoms are given in Å from the guest, with z along the line, and at the core y normal to (0001). The crystal's nearest neighbours are 1.89 Å apart. An interstitial's clean site is the six nearest atoms of the clean cell. A Löwdin charge depends on its basis, and suits only a comparison of the two places.", "clean_core": {"period_ang": 3.08, "in_6.16_ang_of_line": {"rings_of_3_4_5_or_7_atoms": {"5": 2, "7": 6}, "atoms_without_their_four_usual_neighbours": {"Si bonded to 3 C and 1 Si": 4}}, "shortest_and_longest_bonds_ang": {"Si–C": [1.84, 2.02], "Si–Si": [2.39, 2.39]}, "least_and_greatest_bond_angle_deg": [95, 134]}, "at_the_core": {"ang_from_the_core's_middle": 0.8, "side": "level with its middle", "clean_site's_Voronoi_volume_percent_over_the_crystal's": 7.2, "electron's_potential_energy_at_the_clean_site_over_the_far_atoms'_eV": 0.06, "host_atoms_that_moved_over_0.3_bonds": 0, "Lowdin_charge_e": -0.47, "moment_added_to_the_cell_muB": 0.0, "charge_correction_eV": 0.07, "atoms": ["B 0.00 0.00 0.00", "C -1.41 -0.19 -0.39", "Si -0.18 0.67 1.83", "Si 1.85 0.59 -0.40", "Si -0.65 0.63 -1.82", "Si -0.83 -2.12 -0.27", "C 1.14 -2.53 -0.32", "C -0.57 2.43 1.33", "C 2.66 -0.12 1.12", "C -0.61 2.44 -1.81", "C 1.95 2.44 -0.33", "Si -3.11 0.44 -0.21", "Si 2.19 -1.98 1.21", "C 2.50 -0.11 -2.00", "C -1.22 -0.18 3.03", "Si -1.46 2.99 -0.23", "Si 1.94 0.66 2.65"]}, "in_the_perfect_crystal": {"nearest_atoms": "3 C at 1.74 Å", "host_atoms_that_moved_over_0.3_bonds": 0, "Lowdin_charge_e": -0.25, "moment_added_to_the_cell_muB": 0.0, "charge_correction_eV": 0.07, "atoms": ["B 0.00 0.00 0.00", "C 1.68 0.43 0.00", "C -0.84 0.44 1.46", "C -0.84 0.44 -1.46", "Si 0.94 1.15 -1.63", "Si 0.94 1.15 1.64", "Si -1.89 1.15 0.00", "Si -0.85 -1.50 -1.47", "Si -0.85 -1.50 1.47", "Si 1.70 -1.50 0.00", "C 0.91 -2.13 -1.58", "C 0.91 -2.13 1.58", "C -1.82 -2.13 0.00"]}}, "run_times": ["r²SCAN relaxation of the host alone in the dipole's cell, with a search for lower electronic states, in our DFT code (896 atoms): 529 s on 32 vCPUs (AMD EPYC).", "a search of a defect's sites and shapes, with the learned potential PET-MAD, 2 runs (896 atoms): 539 to 696 s each on 16 vCPUs (AMD EPYC).", "r²SCAN relaxation of the defect in the dipole's cell, with a search for lower electronic states, in our DFT code, 29 runs (897 atoms): 33 to 113 s each on one H100.", "relaxations with a learned potential, and not DFT, 21 runs (897 atoms): 14 to 50 s each on one shared H100.", "r²SCAN relaxation of the host after the guest has left, in the dipole's cell, with a search for lower electronic states, in our DFT code, 5 runs (896 atoms): 34 to 44 s each on one H100.", "HSE06 single point of the defect in the dipole's cell, with a search for lower electronic states, in our DFT code, 4 runs (897 atoms): 60 to 65 s each on one H100.", "HSE06 single point of the host alone in the dipole's cell, with a search for lower electronic states, in our DFT code (896 atoms): 61 s on one H200.", "r²SCAN relaxation of carriers that the clean core traps, in the dipole's cell, with a search for lower electronic states, in our DFT code, 2 runs (896 atoms): 951 to 1,239 s each on 32 vCPUs (AMD EPYC).", "HSE06 single point of carriers that the clean core traps, in the dipole's cell, with a search for lower electronic states, in our DFT code (896 atoms): 58 s on one H100.", "dielectric-dependent r²SCAN hybrid single point of the defect in the dipole's cell, with a search for lower electronic states, in our DFT code (897 atoms): 85 s on one H100.", "dielectric-dependent r²SCAN hybrid single point of the host alone in the dipole's cell, with a search for lower electronic states, in our DFT code (896 atoms): 83 s on one H100.", "r²SCAN relaxation of the host alone in the perfect supercell, with a search for lower electronic states, in our DFT code (896 atoms): 455 s on 32 vCPUs (AMD EPYC).", "r²SCAN relaxation of the defect in the perfect supercell, with a search for lower electronic states, in our DFT code, 31 runs (897 atoms): 32 to 83 s each on one H100.", "HSE06 single point of the defect in the perfect supercell, with a search for lower electronic states, in our DFT code, 4 runs (897 atoms): 61 to 62 s each on one H100.", "HSE06 single point of the host alone in the perfect supercell, with a search for lower electronic states, in our DFT code (896 atoms): 61 s on one H200.", "dielectric-dependent r²SCAN hybrid single point of the defect in the perfect supercell, with a search for lower electronic states, in our DFT code (897 atoms): 85 s on one H100.", "dielectric-dependent r²SCAN hybrid single point of the host alone in the perfect supercell, with a search for lower electronic states, in our DFT code (896 atoms): 88 s on one H100."]}